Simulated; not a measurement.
{"formula": "RbInGa2I8", "space_group": "P-3", "property": "Bader charges", "method": {"name": "r²SCAN+rVV10, with Bader's analysis of the density", "program": "our DFT code", "known_error": "In our tests on over 100 crystals, our DFT code's and VASP's mean charges of an element differed by 0.01 e in the median, and by about 0.3 e at most, in perchlorates, where our DFT code's match a calculation with all the electrons."}, "notes": ["A Bader charge is not an oxidation state: in a salt it's usually smaller, and in an alloy it also counts how the atoms share the space.", "Our own script averages the atoms' charges, and gives any maximum of the density on a bond between two like atoms of a non-metal or metalloid to those atoms.", "The values leave out spin–orbit coupling.", "The remaining notes are on the crystal's structure and ground state.", "The gap of a halide in r²SCAN+rVV10 is typically 25 to 35% too narrow, by our tests."], "structure": {"cell": {"a": 7.352, "c": 11.208}, "sites": [["Rb", "1a", 0, 0, 0], ["In", "1b", 0, 0, 0.5], ["Ga", "2d", "1/3", "2/3", 0.2284], ["I", "2d", "1/3", "2/3", 0.001], ["I", "6g", -0.0064, 0.3459, 0.3012]], "relaxed_in": "r²SCAN+rVV10", "starting_structure": "a calculated one from the Alexandria database"}, "values": {"mean_charges_e": {"Rb": 0.89, "In": 0.66, "Ga": 1.04, "I": -0.45}, "mean_basin_volumes_Å3": {"Rb": 35.5, "In": 32.4, "Ga": 15.4, "I": 52.2}}, "ground_state": {"method": "r²SCAN+rVV10", "program": "our DFT code", "energy_above_hull_meV_per_atom": 31, "magnetic_order": "none"}, "run_times": {"this_property": ["Our DFT code, r²SCAN+rVV10 single point with Bader charges (12 atoms, 81 k-points): 19 s on 16 vCPUs (Intel Xeon)."]}}